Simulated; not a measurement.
{"formula": "Sr2Pb2EuCu3O8", "space_group": "P4/mmm", "property": "infrared spectrum", "method": {"name": "PBEsol+U (U = 7 eV on Cu and 8.8 eV on Eu), from the harmonic vibrations at Γ and the Born charges", "program": "dft", "known_error": "In our tests of r²SCAN on 200 measured infrared and Raman lines of 41 crystals, half of the frequencies were within 1.6% and nine in ten within 7%, soft ones worst, but no intensity was compared with a measurement; none of those tests was on a magnet or was in PBEsol+U."}, "notes": ["By symmetry, the optical modes are 6A1g + B1g + 7Eg, seen in Raman spectra alone; 7A2u + 8Eu, seen in infrared spectra alone; and B2u, seen in neither.", "Only a few kinds of bond are examined in naming a mode's motion, so it may also stretch others.", "The magnetic order has less symmetry than the atoms, and the modes are averaged over its domains, so any splitting that it causes is left out.", "The lines are at their harmonic, transverse frequencies, and a negative one is imaginary. Stability away from Γ wasn't calculated. Intensities are areas, averaged over directions and for a mole of the formula as it's written. A relative one has the largest as 100, and is null where symmetry forbids the line. Brackets give the direction of the field that is absorbed. Only the main shares of the kinetic energy are given.", "The values leave out spin–orbit coupling.", "The remaining notes are on the crystal's structure and ground state.", "r²SCAN puts Eu's filled 4f levels too high, which narrows the gap of a compound of divalent Eu or closes it, and its volume can be 5% too small. It also binds trivalent Eu too weakly, by about 0.6 eV for each Eu atom beyond its usual error, in our test against measurement. r²SCAN binds monovalent Cu in oxides too weakly against divalent Cu and the metal, by about 0.1 eV for each Cu atom in our test against measurement. So it makes Cu₂O unstable against CuO and Cu, though the real one is stable.", "Beside the open 4f shell of trivalent Ce, Eu or Yb, the gap in r²SCAN usually opens at the 4f levels, and was 4 to 8 times too narrow in our tests on five oxides.", "r²SCAN can choose the wrong magnetic order, or give one to a crystal that really has none."], "caution": "Some of these results are doubtful; see the notes after them.", "values": {"infrared_active_lines": 15, "strongest_line_cm-1": null, "as_calculated_for_the_unstable_structure": {"strongest_line_cm-1": 311, "its_intensity_km_per_mol": 2586, "total_intensity_km_per_mol": 11225, "highest_polar_longitudinal_frequency_cm-1": 657, "lines": [{"frequency_cm-1": -124, "symmetry": "Eg", "relative_intensity": null, "raman_active": true, "kinetic_energy": "O 89%"}, {"frequency_cm-1": -77, "symmetry": "Eu (⊥ c)", "relative_intensity": 89, "raman_active": false, "kinetic_energy": "O 61%, Pb 24%"}, {"frequency_cm-1": 33, "symmetry": "Eg", "relative_intensity": null, "raman_active": true, "kinetic_energy": "Pb 75%"}, {"frequency_cm-1": 48, "symmetry": "Eu (⊥ c)", "relative_intensity": 3, "raman_active": false, "kinetic_energy": "Pb 29%, Eu 28%, Cu 25%"}, {"frequency_cm-1": 79, "symmetry": "Eg", "relative_intensity": null, "raman_active": true, "kinetic_energy": "Sr 73%"}, {"frequency_cm-1": 89, "symmetry": "A1g", "relative_intensity": null, "raman_active": true, "kinetic_energy": "Pb 75%"}, {"frequency_cm-1": 90, "symmetry": "Eu (⊥ c)", "relative_intensity": 9, "raman_active": false, "kinetic_energy": "Sr 74%, Eu 20%"}, {"frequency_cm-1": 98, "symmetry": "A2u (∥ c)", "relative_intensity": 0, "raman_active": false, "kinetic_energy": "Pb 31%, Cu 28%, Eu 28%"}, {"frequency_cm-1": 136, "symmetry": "Eu (⊥ c)", "relative_intensity": 42, "raman_active": false, "kinetic_energy": "Cu 63%, O 33%"}, {"frequency_cm-1": 139, "symmetry": "Eg", "relative_intensity": null, "raman_active": true, "kinetic_energy": "Cu 55%, O 32%"}, {"frequency_cm-1": 145, "symmetry": "A1g", "relative_intensity": null, "raman_active": true, "kinetic_energy": "Cu 90%"}, {"frequency_cm-1": 148, "symmetry": "A2u (∥ c)", "relative_intensity": 0, "raman_active": false, "kinetic_energy": "Cu 52%, Pb 21%, O 16%"}, {"frequency_cm-1": 153, "symmetry": "A2u (∥ c)", "relative_intensity": 6, "raman_active": false, "kinetic_energy": "Sr 46%, Cu 44%"}, {"frequency_cm-1": 158, "symmetry": "B2u", "relative_intensity": null, "raman_active": false, "kinetic_energy": "O 100%"}, {"frequency_cm-1": 160, "symmetry": "Eu (⊥ c)", "relative_intensity": 15, "raman_active": false, "kinetic_energy": "O 42%, Cu 29%, Eu 25%"}, {"frequency_cm-1": 169, "symmetry": "Eg", "relative_intensity": null, "raman_active": true, "kinetic_energy": "O 87%"}, {"frequency_cm-1": 172, "symmetry": "A1g", "relative_intensity": null, "raman_active": true, "kinetic_energy": "Sr 79%, Pb 18%"}, {"frequency_cm-1": 174, "symmetry": "Eu (⊥ c)", "relative_intensity": 0, "raman_active": false, "kinetic_energy": "O 64%, Cu 22%"}, {"frequency_cm-1": 192, "symmetry": "A2u (∥ c)", "relative_intensity": 9, "raman_active": false, "kinetic_energy": "Eu 32%, Cu 29%, Sr 28%"}, {"frequency_cm-1": 289, "symmetry": "B1g", "relative_intensity": null, "raman_active": true, "kinetic_energy": "O 100%"}, {"frequency_cm-1": 311, "symmetry": "A2u (∥ c)", "relative_intensity": 100, "raman_active": false, "kinetic_energy": "O 77%, Eu 20%"}, {"frequency_cm-1": 329, "symmetry": "Eu (⊥ c)", "relative_intensity": 55, "raman_active": false, "kinetic_energy": "O 86%"}, {"frequency_cm-1": 357, "symmetry": "Eg", "relative_intensity": null, "raman_active": true, "kinetic_energy": "O 90%"}, {"frequency_cm-1": 420, "symmetry": "A1g", "relative_intensity": null, "raman_active": true, "kinetic_energy": "O 97%"}, {"frequency_cm-1": 485, "symmetry": "A1g", "relative_intensity": null, "raman_active": true, "kinetic_energy": "O 100%", "motion": "stretches Cu–O"}, {"frequency_cm-1": 513, "symmetry": "A2u (∥ c)", "relative_intensity": 16, "raman_active": false, "kinetic_energy": "O 91%", "motion": "stretches Cu–O"}, {"frequency_cm-1": 562, "symmetry": "A2u (∥ c)", "relative_intensity": 13, "raman_active": false, "kinetic_energy": "O 77%, Cu 22%", "motion": "stretches Cu–O"}, {"frequency_cm-1": 568, "symmetry": "A1g", "relative_intensity": null, "raman_active": true, "kinetic_energy": "O 95%", "motion": "stretches Cu–O"}, {"frequency_cm-1": 626, "symmetry": "Eg", "relative_intensity": null, "raman_active": true, "kinetic_energy": "O 86%", "motion": "stretches Cu–O"}, {"frequency_cm-1": 630, "symmetry": "Eu (⊥ c)", "relative_intensity": 75, "raman_active": false, "kinetic_energy": "O 86%", "motion": "stretches Cu–O"}]}}, "structure": {"cell": {"a": 3.817, "c": 15.843}, "sites": [["Sr", "2g", 0, 0, 0.2215], ["Pb", "2h", 0.5, 0.5, 0.3875], ["Eu", "1a", 0, 0, 0], ["Cu", "1b", 0, 0, 0.5], ["Cu", "2h", 0.5, 0.5, 0.1065], ["O", "2g", 0, 0, 0.3838], ["O", "2h", 0.5, 0.5, 0.2516], ["O", "4i", 0, 0.5, 0.0957]], "relaxed_in": "r²SCAN", "starting_structure": "a calculated one from the Materials Project"}, "ground_state": {"method": "r²SCAN", "program": "dft", "energy_above_hull_meV_per_atom": 7, "magnetic_order": "antiferromagnetic"}, "notes_on_the_results": {"notes": ["In r²SCAN the gap is under 0.3 eV, so the crystal was relaxed again in PBEsol+U, with a U of 7 eV on Cu and 8.8 eV on Eu. These results are for that crystal, and the structure that is given is the one from which it began. The new cell is 0.7% smaller, and its gap on the k-mesh is 0.56 eV.", "The second strongest line, at 77i cm⁻¹, is 89% as strong as the strongest, so a small error could make them change places. No line or strength counts as a value, since the structure is unstable.", "The Born charges, as means over directions and each element's atoms, are 2.62 for Sr, 2.95 for Pb, 4.23 for Eu, 1.50 for Cu and −2.48 for O. A line's dipole needn't follow from the mean Born charges, since their principal values run from 2.25 to 3.30 for Pb, from 0.08 to 2.38 for Cu and from −3.75 to −1.40 for O.", "An imaginary frequency means that in PBEsol+U the crystal would distort along that vibration. Moving the atoms along the vibration at 124i cm⁻¹ would lower the space group to C2/m or P2/m, or further, depending on how its components are combined.", "The remaining notes are on the crystal's structure and ground state.", "Its Eu has a moment of about 6 μB, which marks it as trivalent, or nearly so. The real trivalent ion has no moment in its ground state, since its orbital moment, which is left out here, cancels its spin. r²SCAN also puts its one empty majority-spin 4f level at or just above the Fermi level, which closes any real gap or makes it far too narrow.", "The ground state's band edges weren't searched for again with spin–orbit coupling, so its gap with that may be too wide."]}, "run_times": {"this_property": ["PBEsol+U single point, 2 runs (32 atoms, 18 k-points, spin-polarised): 44 to 95 s each on 4 vCPUs (AMD EPYC).", "PBEsol+U single point, 2 runs (32 atoms, spin-polarised): 41 s (100 k-points) and 43 s (128 k-points) on 16 vCPUs (AMD EPYC).", "PBEsol+U search for the lowest filling of the orbitals (32 atoms, 9 k-points, spin-polarised, light settings): 3.0 min on 4 vCPUs (AMD EPYC).", "PBEsol+U relaxation (32 atoms, 50 k-points, spin-polarised, 6 steps): 58 s on 16 vCPUs (AMD EPYC).", "PBEsol+U single point with band energies, 2 runs (32 atoms, 100 k-points, spin-polarised): 39 s (bands at 6 k-points) and 68 s (bands at 41 k-points) on 16 vCPUs (AMD EPYC).", "PBEsol+U DFPT Γ-point phonons, permittivity and Born charges with their ground state (32 atoms, 100 k-points, 576-point k-mesh for the field's response in a reduced basis, spin-polarised): 99 min on 32 vCPUs (Intel Xeon).", "Together these used 54 vCPU-hours."]}}